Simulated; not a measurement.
{"material": "amorphous Si₁₁Se₈₁Te₈", "family": "infrared chalcogenide glasses", "design": {"base": "Se", "second": "Te", "second_percent": 8, "third": "Si", "third_percent": 11, "fourth": null, "fourth_percent": 0}, "nominal_atomic_percent": {"Se": 81.0, "Si": 11.0, "Te": 8.0}, "method": "One cell of this glass, which learned potentials quenched from the melt and DFT then relaxed. One cell's values scatter about the glass's. The melts were cooled under a load, which was chosen to bring six trial glasses near their measured densities. So fast a quench leaves more disorder than a real glass has, and the composition may really crystallise or unmix. VASP then calculated the cells in r²SCAN+rVV10 at one k-point, without spin. A cell counts as relaxed if no force is over 0.15 eV/Å. A learned potential proposes how the ions follow a strain or a field, and directions in which it slides are pinned. That can leave one cell's modulus a fifth too high. The moduli are Voigt's averages, an upper bound. Neighbours are counted within 0.4 Å of the sum of their covalent radii but not across four-membered rings, and their means are over the atoms. The mean bond length averages each kind of bond's median. The formation energy is from the elements' crystals and molecules, whose runs had their own cutoff and k-meshes, with no correction. The electrons' responses are plain r²SCAN's. The spectrum is of independent electrons on a finer mesh, with the empty bands raised by HSE06's shift. Tauc's line is fitted where α is 100,000 to 400,000 per cm. The index is at 1550 nm, from that spectrum alone. The index leaves out the defects' absorption, below the Tauc gap or under 0.25 eV in r²SCAN. A nearly gapless cell's index can be a fifth from the others'.", "check_against_measurements": {"summary": "Against measurements on chalcogenide films and glasses, this method's mean error, and its root-mean-square error in a change, were: density 3% low and 4% (32 cases, and 1 with no value); Young's modulus 14% low and 20% (32 cases); index 7% high and 11% (18 cases); dielectric constant κ 4% high and 24% (8 cases, and 2 with no value); Tauc gap 22% low and 29% (27 cases). Over amorphous materials of all sorts, they were 1% high and 2% for 50 bond lengths, and 1% high and 13% for 53 coordination numbers. Between like materials the Tauc gap did no better than predicting no change. There were too few cases to judge dielectric constant κ. No formation energy or thermal conductivity was compared.", "properties": {"density": {"bar": "met", "least_change_taken_as_resolved": "10%"}, "Young's modulus": {"bar": "missed, with an error in a change of 20%, against a bar of 13% and 44% for predicting no change", "least_change_taken_as_resolved": "22%"}, "refractive index": {"bar": "missed, with an error in a change of 11%, against a bar of 3.5% and 22% for predicting no change", "least_change_taken_as_resolved": "13%"}, "mean bond length": {"bar": "missed, with an error in a change of 2.7% among films, against a bar of 2% and 22% for predicting no change", "least_change_taken_as_resolved": "4%"}, "mean coordination number": {"bar": "missed, with an error in a change of 13% (15% among films), against a bar of 10% and 69% for predicting no change", "least_change_taken_as_resolved": "17%"}}, "failed": {"Tauc gap, between like materials": "an error in a change of 29%, against a bar of 9% and 24% for predicting no change"}}, "atoms_in_the_cell": {"Se": 81, "Si": 11, "Te": 8}, "density_g_per_cm3": 3.982, "youngs_modulus_gpa": 11.153, "mean_coordination": 2.2, "mean_bond_length_angstrom": 2.363, "formation_energy_ev_per_atom": -0.057, "static_dielectric_constant": 8.377, "refractive_index": 2.576, "tauc_gap_ev": 1.471, "bulk_modulus_gpa": 9.128, "shear_modulus_gpa": 4.302, "electronic_dielectric_constant": 6.597, "hse06_gap_between_levels_at_gamma_ev": 1.124, "failures": [], "structure_from_the_learned_potential": {"cubic_cell_side_angstrom": 14.635, "positions_angstrom": {"Se": [[13.156, 4.77, 14.288], [13.518, 7.379, 2.777], [10.104, 13.408, 3.108], [12.693, 11.412, 1.532], [9.514, 8.445, 2.916], [6.584, 7.343, 13.353], [14.488, 1.056, 10.237], [11.007, 2.039, 12.124], [3.604, 12.021, 7.305], [8.304, 10.354, 2.405], [9.906, 8.472, 10.111], [9.695, 6.909, 6.742], [12.317, 5.593, 9.244], [9.048, 1.91, 5.413], [2.437, 9.988, 12.58], [2.854, 3.119, 11.215], [6.931, 9.022, 5.766], [12.623, 10.916, 10.923], [5.694, 5.558, 8.181], [4.643, 8.44, 6.155], [5.487, 13.254, 14.073], [6.217, 7.52, 1.127], [5.528, 1.136, 5.824], [0.28, 3.426, 6.302], [2.234, 8.924, 8.631], [14.568, 10.854, 0.254], [9.897, 5.88, 12.661], [11.685, 8.267, 6.955], [5.496, 2.68, 13.758], [8.034, 12.143, 11.521], [2.082, 6.278, 0.649], [4.716, 10.405, 3.007], [6.85, 7.135, 9.469], [0.969, 7.673, 3.825], [1.033, 14.268, 6.973], [6.912, 12.732, 4.917], [7.724, 5.328, 13.272], [12.047, 8.392, 13.052], [10.443, 7.4, 14.475], [6.373, 13.352, 1.666], [5.319, 2.252, 2.835], [13.004, 12.406, 5.239], [6.789, 13.833, 8.396], [5.467, 5.373, 4.424], [0.22, 0.463, 3.48], [12.674, 14.326, 9.425], [10.099, 13.611, 6.816], [14.006, 8.354, 14.253], [9.417, 11.462, 7.823], [13.028, 10.576, 3.714], [4.115, 2.428, 9.329], [8.728, 3.826, 3.991], [13.353, 12.18, 8.991], [13.647, 9.002, 10.026], [3.942, 9.888, 14.423], [4.925, 3.832, 1.036], [6.178, 3.521, 9.32], [2.496, 1.089, 3.269], [9.594, 4.662, 9.822], [7.485, 1.193, 11.466], [12.853, 1.133, 0.803], [3.531, 1.673, 12.945], [9.746, 10.448, 5.699], [1.748, 7.805, 12.164], [1.353, 13.633, 12.726], [10.024, 13.204, 10.729], [14.29, 6.525, 7.953], [4.512, 13.373, 10.94], [8.014, 6.596, 2.155], [7.455, 4.908, 5.651], [5.848, 10.252, 9.343], [3.707, 4.643, 5.741], [1.726, 11.648, 4.322], [1.369, 13.031, 0.274], [2.229, 5.883, 2.977], [9.601, 14.266, 14.27], [13.168, 3.638, 3.363], [14.065, 1.422, 7.072], [5.874, 10.98, 13.7], [14.362, 0.775, 12.519], [10.119, 3.295, 0.934]], "Si": [[6.726, 13.847, 10.664], [11.867, 7.832, 9.187], [9.189, 12.557, 5.02], [9.043, 6.64, 8.995], [5.125, 12.386, 8.946], [0.422, 13.353, 4.938], [10.884, 1.502, 14.357], [9.513, 0.332, 12.087], [4.175, 9.854, 7.863], [6.696, 10.589, 4.109], [12.395, 3.343, 1.254]], "Te": [[1.387, 4.762, 8.343], [3.789, 12.842, 3.212], [3.188, 7.089, 10.129], [7.354, 1.028, 2.036], [12.016, 5.797, 4.072], [1.022, 4.155, 14.408], [11.058, 0.772, 4.445], [3.287, 1.978, 5.76]]}}, "structure_relaxed_by_dft": {"cubic_cell_side_angstrom": 14.769, "positions_angstrom": {"Se": [[13.18, 4.839, 14.386], [13.341, 7.357, 2.504], [10.185, 13.48, 3.224], [13.044, 12.013, 1.434], [9.375, 8.308, 2.816], [7.032, 7.793, 13.137], [14.485, 1.1, 10.238], [11.137, 2.017, 12.154], [3.63, 12.195, 7.309], [8.301, 10.327, 2.366], [10.298, 8.067, 11.1], [10.188, 6.837, 7.452], [13.11, 5.814, 10.048], [9.155, 1.753, 5.669], [2.475, 10.087, 12.536], [3.12, 3.409, 11.462], [6.942, 8.978, 5.735], [12.526, 11.233, 11.119], [6.141, 5.743, 8.241], [4.646, 8.528, 6.215], [5.634, 13.483, 14.199], [6.328, 7.81, 0.623], [5.55, 0.971, 5.973], [0.344, 3.367, 6.071], [2.142, 8.94, 8.481], [0.331, 11.526, 0.385], [8.766, 4.647, 12.425], [11.878, 8.477, 7.791], [5.772, 2.459, 13.975], [8.089, 12.298, 11.592], [2.12, 6.033, 0.612], [4.706, 10.491, 3.009], [7.073, 7.386, 9.663], [0.68, 7.752, 3.531], [0.986, 14.449, 6.957], [7.001, 12.66, 4.965], [6.645, 5.503, 12.689], [12.364, 8.804, 13.989], [10.86, 7.603, 0.369], [6.464, 13.401, 1.706], [5.44, 2.213, 2.85], [13.175, 12.525, 5.234], [6.917, 13.781, 8.389], [5.609, 5.431, 4.282], [0.264, 0.429, 3.417], [12.666, 14.517, 9.403], [10.145, 13.465, 6.928], [14.466, 8.485, 14.752], [9.374, 11.256, 7.776], [13.108, 10.898, 3.478], [4.192, 2.706, 9.471], [8.975, 3.603, 4.088], [13.281, 12.321, 9.097], [13.866, 9.338, 10.819], [3.839, 10.209, 14.444], [5.411, 3.813, 1.061], [6.343, 3.646, 9.341], [2.545, 1.013, 3.338], [9.382, 4.513, 10.081], [7.572, 1.222, 11.4], [12.818, 1.229, 0.783], [3.696, 1.797, 13.082], [9.917, 10.318, 5.654], [2.081, 7.806, 12.142], [1.412, 13.94, 12.663], [10.078, 13.338, 10.755], [14.341, 6.363, 8.056], [4.567, 13.65, 10.931], [7.798, 6.631, 1.928], [7.773, 5.213, 5.241], [5.632, 10.345, 9.503], [3.981, 4.698, 5.787], [1.785, 11.79, 4.358], [1.63, 13.54, 0.151], [1.958, 5.869, 2.967], [9.558, 14.487, 14.297], [12.95, 3.692, 3.391], [14.133, 1.431, 6.959], [5.873, 11.204, 13.771], [14.413, 0.812, 12.528], [10.072, 3.403, 0.745]], "Si": [[6.81, 13.983, 10.648], [12.277, 7.923, 9.972], [9.284, 12.455, 5.084], [9.262, 6.729, 9.57], [5.119, 12.508, 8.993], [0.453, 13.484, 4.92], [10.884, 1.561, 14.401], [9.584, 0.352, 12.099], [4.092, 9.997, 7.873], [6.697, 10.563, 4.09], [12.329, 3.444, 1.223]], "Te": [[1.396, 4.642, 8.081], [3.857, 12.991, 3.263], [3.277, 7.193, 9.96], [7.479, 0.866, 2.341], [11.87, 5.917, 4.052], [0.854, 4.05, 14.463], [11.151, 0.572, 4.716], [3.422, 2.028, 5.868]]}}, "run_times": ["melt and quench on a learned NEP in LAMMPS, and an anneal on PET-MAD-S 1.6, 6 runs (100 atoms): 1,040 to 2,005 s each on 4 vCPUs (AMD EPYC).", "r²SCAN+rVV10 relaxation in VASP, 6 runs (100 atoms): 556 to 3,634 s each on 16 vCPUs (AMD EPYC).", "r²SCAN response to a field in VASP, 4 runs (100 atoms): 1,322 to 3,243 s each on 16 vCPUs (AMD EPYC, Intel Xeon).", "r²SCAN+rVV10 force constants in VASP, 4 runs (100 atoms): 543 to 1,061 s each on 16 vCPUs (AMD EPYC).", "r²SCAN+rVV10 elastic constants in VASP, 6 runs (100 atoms): 719 to 1,521 s each on 16 vCPUs (AMD EPYC).", "HSE06 levels in VASP, 4 runs (100 atoms): 163 to 266 s each on 16 vCPUs (AMD EPYC).", "r²SCAN optical spectrum in VASP, 4 runs (100 atoms): 504 to 692 s each on 16 vCPUs (AMD EPYC, Intel Xeon)."]}